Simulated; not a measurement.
{"formula": "BaAl4O7", "space_group": "Pmn2_1", "property": "point defect", "of": {"defect": "Mg on Al's site", "site": ["Al", "4b", 0.2495, 0.1781, 0.4708]}, "method": {"name": "HSE06 supercell at one k-point, with the atoms held where r²SCAN left them after a search in PBEsol, and corrected for its size", "program": "VASP 6.6.1, with our DFT code for the band gap and the permittivities, and pydefect 0.10.1 for the correction"}, "notes": ["Charges from +1 to −1 were calculated, in a supercell of 96 atoms whose images lie 10.3 Å apart. There, at one mean-value k-point, away from Γ, VASP relaxed eleven defect structures with PBEsol, and then, with r²SCAN, the best at each charge that the defect held. A relaxation stops, often at its first step in the second functional, once it is predicted to gain under 4 meV more in the first or 8 meV in the second, and that gain is counted. One that runs out of steps may have up to 50 meV left. The size correction (after Kumagai and Oba) uses a static permittivity of 9.0 to 12.8 by axis. Of two sites it is on the one that is lowest at a charge of −1, by 0.43 eV in PBEsol. Its other charges were started only there, and on another site its levels may differ.", "This Mg has no valence electron left to give once the defect's charge is −1, so at +1 the further holes are on the host's atoms. Only the nearest neighbours are listed, so longer bonds may be left out.", "The remaining notes are on the crystal's structure and ground state.", "The gap in r²SCAN is typically 20 to 30% too narrow, by our tests."], "caution": "Some of these results are doubtful; see the notes after them.", "values": {"host_band_gap_eV": 6.06, "stable_charges": [1, -1], "further_charges_may_be_stable": true, "transition_levels": [{"charges": "+1/-1", "above_valence_band_eV": 1.21, "below_conduction_band_eV": 4.84}]}, "structure": {"cell": {"a": 12.823, "b": 5.151, "c": 4.902}, "sites": [["Ba", "2a", 0, 0.1774, 0], ["Al", "4b", 0.1188, 0.6794, 0.4802], ["Al", "4b", 0.2495, 0.1781, 0.4708], ["O", "2a", 0, 0.7966, 0.3668], ["O", "4b", 0.1324, 0.735, 0.8288], ["O", "4b", 0.1365, 0.3515, 0.4076], ["O", "4b", 0.2232, 0.8641, 0.3259]], "relaxed_in": "r²SCAN", "starting_structure": "a calculated one from the Alexandria database"}, "ground_state": {"method": "r²SCAN", "program": "our DFT code", "energy_above_hull_meV_per_atom": 38, "magnetic_order": "none"}, "notes_on_the_results": {"notes": ["VASP then ran HSE06 on three of the defect's structures and on the perfect cell, with the atoms held. Those are the states that were stable in r²SCAN or might become so, and the hybrid hasn't tested any other charge. The valence-band top is the perfect cell's highest level, moved by r²SCAN's step from its k-point to the true top, and the gap of 6.1 eV is HSE06's by our DFT code.", "As the Fermi level rises through the gap, the defect's charge goes from +1 to −1. (+1/−1) lies 1.21 eV above the valence-band top and 4.84 eV below the conduction-band bottom. It takes more than one electron at once, but there the charge 0 lies 0.08 eV higher, so near that a negative U isn't shown.", "Counting from the valence-band top, the study from r²SCAN's energies, in the same gap, has (+1/0) at 0.95 eV; (0/−1) at 1.29 eV.", "At a charge of −1, it has 4 O at 1.89 to 1.96 Å, where Al had 4 O at 1.73 to 1.80 Å. At a charge of +1, it has 5 O at 1.88 to 2.20 Å, where Al had 4 O at 1.73 to 1.80 Å, and lies 0.5 Å off the site, and 3 O atoms have moved 1.0 to 1.2 Å off their sites, and two O have formed a bond of 1.52 Å.", "At a charge of 0, HSE06 leaves a force of 0.9 eV/Å, net of any in the perfect cell, on an atom of a localised state that misses being stable by 0.08 eV, so that state might gain up to some tenths of an eV by relaxing.", "HSE06 often makes so wide a gap too narrow, by a few tenths of an eV or, in the widest, by over 2 eV, so levels may lie further from one edge or both than is given, and one just inside the true gap may be missed.", "The remaining notes are on the crystal's structure and ground state.", "Another structure of this formula, one built by analogy with a form of SrAl₄O₇, in space group C2/c, lies 21 meV per atom below the crystal."], "on_the_method": {"known_error": "Only two deep acceptors' levels were checked, which were 0.06 and 0.13 eV deeper than measured."}}, "run_times": {"this_property": ["Our DFT code, r²SCAN single point (24 atoms, 32 k-points): 23 s on 4 vCPUs (AMD EPYC).", "Our DFT code, HSE06 single point (24 atoms, 18 k-points): 61 s on 16 vCPUs (AMD EPYC).", "Our DFT code, r²SCAN single point with band energies (24 atoms, 64 k-points, bands at 4 k-points): 34 s on 4 vCPUs (AMD EPYC).", "Our DFT code, r²SCAN DFPT Γ-point phonons, permittivity and Born charges with their ground state (24 atoms, 32 k-points, further k-points of its own for the field's response): 64 s on 16 vCPUs (AMD EPYC).", "pydefect, finite-size charge corrections, 12 runs: 2 to 3 s each on 4 vCPUs, summing to 30 s.", "Its runs, timed or not, include those on the perfect crystal, and the semilocal search for the defect's structures."]}}